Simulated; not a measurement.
{"formula": "CaBi3O(PO4)3", "space_group": "P2_1/m", "property": "refractive index and optical absorption", "method": {"name": "r²SCAN by independent particles, moved to HSE06's gap, without excitons, local fields, phonons or spin–orbit coupling", "program": "dft", "known_error": "In our tests on 54 crystals with direct gaps over 1.2 eV, it missed the refractive index measured below the gap by 3% on average, while Abbe numbers were about a quarter too high, and absorption near the edge was often only half the measured."}, "notes": ["If p, d or f levels of Bi form a band edge, spin–orbit coupling mixes them, which can brighten a weak or forbidden transition, though not one that parity forbids, and can shrink the spread between polarisations.", "The onsets share the error of HSE06's gap. In our tests on 56 compounds of Tl, Pb or Bi, HSE06 without spin–orbit coupling missed the measured gap by 0.5 eV on average, and was usually too wide.", "Coordinates of k are in the reciprocal axes of the conventional cell.", "The remaining notes are on the crystal's structure and ground state.", "With spin–orbit coupling a gap in r²SCAN is usually too narrow, so it needn't be nearer the real one than the gap without."], "caution": "Some of these results are doubtful; see the notes after them.", "values": {"refractive_index_at_long_wavelengths": 1.91, "electronic_permittivity": 3.63, "refractive_index_at_589_nm": 1.95, "refractive_index_at_589_nm_by_polarisation": {"at 13° from a": 1.91, "at 21° from c": 1.96, "along b": 1.98}, "birefringence_at_long_wavelengths": 0.059, "birefringence_at_589_nm": 0.069, "abbe_number": 27, "onset_of_direct_absorption_at_1_per_μm_eV": 4.03, "onset_above_band_gap_eV": 0.8, "onset_of_direct_absorption_at_10_per_μm_eV": 4.94, "direct_absorption_at_589_nm_per_μm": 0, "efficiency_of_an_ideal_solar_cell_0.5_μm_thick_by_direct_absorption_percent": 0.5}, "structure": {"cell": {"a": 7.224, "b": 7.052, "c": 11.51, "beta": 97.96}, "sites": [["Ca", "2e", 0.3588, 0.25, 0.8182], ["Bi", "2a", 0, 0, 0], ["Bi", "2e", 0.2754, 0.25, 0.2556], ["Bi", "2e", 0.7582, 0.25, 0.4382], ["P", "2e", 0.266, 0.25, 0.5388], ["P", "2e", 0.6563, 0.25, 0.1137], ["P", "2e", 0.777, 0.25, 0.753], ["O", "2e", 0.0882, 0.25, 0.4465], ["O", "2e", 0.1678, 0.25, 0.0771], ["O", "2e", 0.4367, 0.25, 0.4693], ["O", "2e", 0.5242, 0.25, 0.0015], ["O", "2e", 0.5628, 0.25, 0.2295], ["O", "2e", 0.8415, 0.25, 0.6316], ["O", "2e", 0.9555, 0.25, 0.8482], ["O", "4f", 0.221, 0.5682, 0.8731], ["O", "4f", 0.2724, 0.0751, 0.6193], ["O", "4f", 0.3414, 0.5751, 0.2272]], "relaxed_in": "r²SCAN", "starting_structure": "a calculated one from the Alexandria database"}, "ground_state": {"method": "r²SCAN", "program": "dft", "energy_above_hull_meV_per_atom": 95, "magnetic_order": "none"}, "notes_on_the_results": {"notes": ["Every transition is moved up by 0.76 eV, which makes the least direct gap 3.30 eV, as in HSE06. The band gap in HSE06 is 3.23 eV, and without phonons nothing is absorbed between the two.", "The transition across r²SCAN's least direct gap, at the zone-boundary point k = (0, 0, 0.5), is weak: its Kane energy 2|p|²/m is 0.02 eV, as a mean over polarisations. The first transition at that point whose mean Kane energy is 1 eV or more lies 2.45 eV higher.", "Direct absorption that is under 1 per μm, but can still matter in a thick piece, begins at the least direct gap of 3.30 eV.", "Some polarisation reaches 1 per μm at 3.31 eV, but from 3.44 to 4.01 eV none does, and only at 4.53 eV do they all. The first polarisation lies along b and the last at 20° from c, 90° apart. In between, the strongest absorption falls back to 0.04 per μm, at 3.69 eV.", "Up to 10 eV, the mean ε₂, smoothed by 0.1 eV, has peaks of 3.9 at 5.8 eV and 4.3 at 7.4 eV.", "Spin–orbit coupling, which is left out, narrows the least direct gap by 0.38 eV, and may move the onsets by as much. A solar cell's efficiency could be far from this one.", "A weaker band lies below the main absorption, and the onset at 1 per μm may be either's.", "The remaining notes are on the crystal's structure and ground state.", "The ground state's band edges weren't searched for again with spin–orbit coupling, so its gap with that may be too wide.", "Without spin–orbit coupling, a wide gap in r²SCAN of an oxide of Bi is typically within about 10% of the measured edge of absorption."]}, "run_times": {"this_property": ["HSE06 single point with band energies (40 atoms, 18 k-points, bands at 3 k-points): 92 s on 32 vCPUs (Intel Xeon).", "r²SCAN single point with independent-particle optics (40 atoms, 36 k-points, 18-point k-mesh for the optics, 281 bands, k·p interpolation between the k-points): 85 s on 16 vCPUs (Intel Xeon).", "r²SCAN single point with independent-particle optics (40 atoms, 36 k-points, 1 k-point for the optics, 74 empty bands): 40 s on 16 vCPUs (Intel Xeon).", "Together these used 82 vCPU-minutes."]}}